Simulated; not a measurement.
{"formula": "Cs2CaBr3Cl", "space_group": "Immm", "property": "effective masses", "method": {"name": "r²SCAN+rVV10 without spin–orbit coupling or phonons, as the bare bands' conductivity masses, averaged over each edge's carriers at 300 K", "program": "The DFT code and BoltzTraP2 26.3.1", "known_error": "We have no test on bands as narrow as its holes', whose masses depend strongly on the functional, and whose real carriers often hop as small polarons, while in our tests the electrons' masses of 12 semiconductors were 8% off HSE06's."}, "notes": ["A carrier's mass is the harmonic mean over directions.", "The distance to the next band is the least at one k-point, among the states within 0.1 eV of the edge.", "Coordinates of k are in the reciprocal axes of the conventional cell.", "The remaining notes are on the crystal's structure and ground state.", "The gap of a halide in r²SCAN+rVV10 is typically 25 to 35% too narrow, by our tests."], "caution": "Some of these results are doubtful; see the notes after them.", "values": {"electron_mass_mₑ": 0.4, "electron_masses_by_direction_mₑ": {"along b": 0.38, "along a": 0.39, "along c": 0.42}, "electron_density_of_states_mass_mₑ": 0.39, "effective_density_of_conduction_states_at_300_K_per_cm3": 6.1e+18, "conduction_bottom_at": "Γ", "distance_to_the_next_conduction_band_eV": 0.18, "hole_mass_mₑ": 5.6, "hole_masses_by_direction_mₑ": {"along b": 3.9, "along c": 4.9, "along a": 14}, "hole_density_of_states_mass_mₑ": 7.5, "effective_density_of_valence_states_at_300_K_per_cm3": 5.1e+20, "valence_top_at": "zone-boundary point k = (0.5, 0.5, 0)", "distance_to_the_next_valence_band_eV": 0.0}, "structure": {"cell": {"a": 5.347, "b": 5.606, "c": 17.964}, "sites": [["Cs", "4i", 0, 0, 0.3585], ["Ca", "2a", 0, 0, 0], ["Br", "2d", 0.5, 0, 0.5], ["Br", "4i", 0, 0, 0.1604], ["Cl", "2b", 0, 0.5, 0.5]], "relaxed_in": "r²SCAN+rVV10", "starting_structure": "a calculated one from the Alexandria database"}, "ground_state": {"method": "r²SCAN+rVV10", "program": "dft", "energy_above_hull_meV_per_atom": 6, "magnetic_order": "none"}, "notes_on_the_results": {"notes": ["With spin–orbit coupling the valence top is at Γ, so the holes' masses may differ from these."]}, "run_times": {"this_property": ["r²SCAN+rVV10 single point with band energies, 2 runs (7 atoms, 36 k-points): 13 s (bands at 25 k-points) and 21 s (bands at 48 k-points) on 4 vCPUs (Intel Xeon).", "r²SCAN+rVV10 single point with band energies, 4 runs (7 atoms, 36 k-points): from 8 s (bands at 257 k-points) to 12 s (bands at 320 k-points) on 16 vCPUs (Intel Xeon), summing to 39 s.", "BoltzTraP2, band interpolation and Boltzmann transport (7 atoms, 7 bands, 548 irreducible k-points): 19 s on 4 vCPUs (AMD EPYC).", "Together these used 14 vCPU-minutes."]}}